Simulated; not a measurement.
{"formula": "MnSn2(BO3)2", "space_group": "C2/m", "property": "magnetocrystalline anisotropy and orbital moments", "method": {"name": "r²SCAN with spin–orbit coupling, in the projected form, by second variation", "program": "dft", "known_error": "On insulators with first-row d³ or high-spin d⁵ ions in our tests, it missed the measured anisotropy by up to 0.35 meV per magnetic atom. On eight of those in the DFT code, second variation missed by up to 0.13 meV, which was half of that crystal's measured value, and gave the wrong sign for one with a tiny anisotropy. r²SCAN has no unique form for spins that can tilt. On 60 random magnets with small cells, in the DFT code but with older PAW data and coarser k-meshes, the spin–orbit part in its multicollinear form, which we trust less, differed from the projected form's by a median of 21%, and had the other sign for 6. In the projected form, second variation came within 10% of self-consistent runs for 56 of the 58 of those that had both."}, "notes": ["These values belong to the calculated collinear order, which may well not be the real one, and another order would have others.", "In the calculated order, spins are opposed in half of the Mn–Mn pairs at 5.00 Å and in all at 5.68 Å. The real crystal's pattern can be another.", "Spin–orbit coupling is added to the collinear state by second variation. In r²SCAN the spin moments within atomic spheres are Mn ±4.23 μB. This calculation leaves out the U, so its moments and gap differ from the ground state's. Without spin–orbit coupling, and on a rough k-mesh, the gap is about 1.6 eV.", "The anisotropy is for 0 K, and includes the dipolar energy.", "The remaining notes are on the crystal's structure and ground state.", "In our tests on oxides of divalent Mn or Ni, the gap in r²SCAN with a U was mostly too narrow, by up to 1.8 eV.", "r²SCAN+U+rVV10 can choose the wrong magnetic order, or give one to a crystal that really has none."], "caution": "Some of these results are doubtful; see the notes after them.", "structure": {"cell": {"a": 8.235, "b": 5.677, "c": 6.223, "beta": 96.29}, "sites": [["Mn", "2a", 0, 0, 0], ["Sn", "4i", 0.2966, 0, 0.6755], ["B", "4i", 0.4001, 0, 0.156], ["O", "4i", 0.2617, 0, 0.0133], ["O", "8j", -0.0186, 0.2952, 0.2271]], "relaxed_in": "r²SCAN+U+rVV10 (U = 1.7 eV on Mn)", "starting_structure": "a calculated one from the Alexandria database"}, "values": {"anisotropy_constant_MJ_per_m3": 0.076, "anisotropy_energy_meV_per_magnetic_atom": 0.068, "easy_axis": "[1 0.54 −0.40]", "hard_axis": "[0.51 −0.84 1]", "direction_is_clear_of_the_known_error": false}, "ground_state": {"method": "r²SCAN+U+rVV10", "program": "dft", "energy_above_hull_meV_per_atom": 156, "magnetic_order": "antiferromagnetic"}, "notes_on_the_results": {"notes": ["The easiest direction comes out as [1 0.54 −0.40]. Spins along [−0.02 1 0.77] cost 0.068 meV per magnetic atom more, and along [0.51 −0.84 1], the hardest, 0.079. The barrier between the first two is K = 0.076 MJ/m³. In our tests on insulators semilocal functionals have missed by as much as this K, so which direction is easiest is in some doubt. The order has less symmetry than the crystal, and this is for the domain whose spins are reversed by the shortest step along [1 −1 0] and kept by that along [110].", "In meV per magnetic atom, the energy along [−0.02 1 0.77] less that along [1 0.54 −0.40] is made of +0.0382 from spin–orbit coupling in second variation and +0.0301 from the dipolar fields between the atoms (without a sample's shape). Half the change in each element's spin–orbit energy is Mn +0.0239, Sn +0.0157, B −0.0001, O −0.0010. That splits what two elements cause together equally between them, and would add up to the first part if second order were exact.", "Orbital moments projected on orthogonalised (Löwdin) atomic orbitals are all under 0.002 μB.", "The dipolar part is summed over the spin density of the run without spin–orbit coupling. It leaves out each atom's field on itself, taking an atom to be all the points that lie nearest to it. With touching spheres as the atoms, it would be +0.0255 meV per magnetic atom, in place of +0.0301.", "In its projected form, r²SCAN sees the spin density only along the direction that is being tested, so a tilt of the spins away from that direction has no exchange field.", "The finest k-mesh has 320 points, with a smearing of 0.05 eV. The directions are compared by their free energies at that smearing. The PAW data and the cutoff, of 594 eV, are the defaults of the DFT code.", "The remaining notes are on the crystal's structure and ground state.", "The crystal's relaxation moved far from the starting structure."]}, "run_times": {"this_property": ["r²SCAN single point (22 atoms, 40 k-points, spin-polarised): 60 s on 4 vCPUs (Intel Xeon).", "NumPy and SciPy, dipolar sum over the spin density: 27 s on 4 vCPUs (Intel Xeon).", "r²SCAN single point with force-theorem magnetic anisotropy, continued from the converged state, 2 runs (22 atoms, 40 k-points, spin-polarised): 2.5 min and 13 min (320-point k-mesh for the non-self-consistent bands) on 4 vCPUs (Intel Xeon).", "Together these used 69 vCPU-minutes."]}}